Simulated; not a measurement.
{"formula": "MnCu4Zn15", "space_group": "P4/mmm", "property": "relaxed structure and formation energy", "method": {"name": "r²SCAN", "program": "dft", "known_error": "On magnetic metals in our tests, it missed measured formation enthalpies by 0.08 eV per atom and volumes by 2% on average. Its competing phases and elements may have used any of our builds. Put on one zero, their energies agreed within 0.13 meV per atom in nine of ten, but about one magnetic run in fifty ended in another state."}, "notes": ["A learned potential took the relaxation's first steps, and DFT finished it. No distortion of lower symmetry was looked for, except any that an order of spins or orbitals brings, so the crystal may be unstable against one.", "The hull is built from a list of measured and predicted phases of these elements, in the same method. Most of those were relaxed by a learned potential and then loosely by DFT, which in a few left the potential's cell as it was.", "In our tests the cohesive energies of 22 transition metals missed by 0.4 eV per atom on average, and a compound carries its elements' errors in proportion.", "The states at the Fermi level are averaged over about 0.1 eV.", "A label such as Cu1 counts that element's sites, in the structure's order.", "The formation energy is relative to antiferromagnetic δ-Mn (lower in r²SCAN than its usual form), fcc Cu and hcp Zn.", "Our list of phases has no other structure of this formula, so none was compared.", "r²SCAN can give a metal moments that are too large, or that the real one lacks, and can choose the wrong order."], "structure": {"cell": {"a": 3.776, "c": 18.597}, "sites": [["Mn", "1a", 0, 0, 0], ["Cu", "2g", 0, 0, 0.2013], ["Cu", "2g", 0, 0, 0.402], ["Zn", "1c", 0.5, 0.5, 0], ["Zn", "2e", 0, 0.5, 0.5], ["Zn", "2h", 0.5, 0.5, 0.2033], ["Zn", "2h", 0.5, 0.5, 0.4002], ["Zn", "4i", 0, 0.5, 0.1034], ["Zn", "4i", 0, 0.5, 0.3016]], "relaxed_in": "r²SCAN", "before_relaxation": {"source": "a calculated one from the Alexandria database", "space_group": "P4/mmm", "cell": {"a": 3.839, "c": 18.827}, "sites": [["Mn", "1a", 0, 0, 0], ["Cu", "2g", 0, 0, 0.1989], ["Cu", "2g", 0, 0, 0.4017], ["Zn", "1c", 0.5, 0.5, 0], ["Zn", "2e", 0, 0.5, 0.5], ["Zn", "2h", 0.5, 0.5, 0.2017], ["Zn", "2h", 0.5, 0.5, 0.3992], ["Zn", "4i", 0, 0.5, 0.1006], ["Zn", "4i", 0, 0.5, 0.3]]}}, "values": {"formation_energy_eV_per_atom": -0.059, "energy_above_hull_meV_per_atom": 33, "cohesive_energy_eV_per_atom": 2.1, "band_gap_eV": 0.0, "states_at_fermi_level_per_eV_per_atom": 0.23, "unenhanced_sommerfeld_coefficient_mJ_per_K2_per_mol_of_atoms": 0.55, "density_g_per_cm3": 8.08, "volume_Å3_per_atom": 13.26, "magnetic_order": "ferromagnetic", "kind_of_order_is_decided_in_this_method": true, "net_moment_μB_per_formula_unit": 3.07, "dimensions_of_bonding": 3, "is_polar": false, "nearest_neighbours_Å": {"Cu–Zn": 2.62, "Zn–Zn": 2.63, "Mn–Zn": 2.67}, "neighbours": {"Mn": "12 Zn (4 at 2.67 and 8 at 2.69 Å) [cuboctahedron]", "Cu1 and Cu2": "12 Zn at 2.62 to 2.67 Å [cuboctahedron]", "Zn1": "4 Mn at 2.67 Å and 8 Zn at 2.69 Å [cuboctahedron]", "Zn2": "4 Cu at 2.62 Å and 8 Zn (4 at 2.65 and 4 at 2.67 Å) [cuboctahedron]", "Zn3, Zn4 and Zn6": "8 Zn at 2.63 to 2.67 Å and 4 Cu at 2.65 to 2.67 Å [cuboctahedron]", "Zn5": "2 Cu at 2.62 Å, 8 Zn (2 at 2.65, 4 at 2.67 and 2 at 2.69 Å) and 2 Mn at 2.69 Å [cuboctahedron]"}, "shortest_distances_of_other_pairs_Å": {"Cu–Cu": 3.65, "Mn–Cu": 3.74, "Mn–Mn": 3.78}, "lowest_mixture_of_other_formulas": [{"formula": "CuZn3", "space_group": "P6_3/mmc", "share_of_atoms": 0.8, "formation_energy_eV_per_atom": -0.089, "structure_is_from": "the Materials Project"}, {"formula": "MnZn3", "space_group": "Pm-3m", "share_of_atoms": 0.2, "formation_energy_eV_per_atom": -0.101, "structure_is_from": "the Materials Project"}], "energy_above_that_mixture_meV_per_atom": 33}, "run_times": {"relaxation_and_ground_state": ["The learned potential PET-OMat, first guess at the structure, which DFT may not use (20 atoms): 7 s on 4 vCPUs (Intel Xeon).", "r²SCAN single point, 2 runs (20 atoms, spin-polarised): 19 s (128 k-points, light settings) and 34 s (36 k-points) on 4 vCPUs (Intel Xeon).", "r²SCAN single point, 11 runs (spin-polarised): from 16 s (20 atoms, 196 k-points, light settings) to 94 s (40 atoms, 400 k-points) on 16 vCPUs (Intel Xeon), summing to 7.4 min.", "r²SCAN relaxation, 2 runs (20 atoms, spin-polarised): 26 s (144 k-points, 5 steps) and 65 s (800 k-points, 4 steps) on 16 vCPUs (Intel Xeon).", "r²SCAN single point with band energies (20 atoms, 800 k-points, bands at 111 k-points, spin-polarised): 82 s on 16 vCPUs (Intel Xeon).", "Together these used 2.8 vCPU-hours."]}}